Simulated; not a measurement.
{"property": "adsorption energy", "adsorbate": "O", "adsorbate_name": "oxygen atom", "adsorbate_formula": "O", "surface": "bare Co(0001)", "series": ["Adsorption of single atoms on bare Co(0001), changing the element", "Adsorption of OHx on bare Co(0001), changing the number of H", "Adsorption of O on the close-packed faces of bare metals, changing the metal", "Adsorption of O on the metals, nitrides and oxides that meet in selective deposition, changing the surface"], "definition": "The energy of the slab with one adsorbate, less those of the relaxed clean slab and the free adsorbate, so that a negative one means binding. It has no zero-point, thermal or spin–orbit term.", "method": "Plane-wave PAW DFT, with a dipole correction and Gaussian smearing of 0.2 eV, extrapolated to none. r²SCAN+rVV10 relaxed the slabs at a cutoff of 570 eV with a shifted 2×2 mesh, and their energies are single points with a shifted 3×3 mesh. rev-vdW-DF2, vdW-DF2 and RPBE each relaxed the lowest structure and its references again, with no search of its own (so a looser form may be lower in it) and with the slab scaled to its own lattice, at 510 eV (570 for vdW-DF2). The free adsorbate is in a box, at Γ with 0.01 eV of smearing. The DFT code's cutoffs are the middle of a smooth edge, and its single points have its search for lower electronic states. Its runs with the adsorbate are spin-polarised, with a free moment.", "slab": "The slab was cut from the bulk crystal, with 4 atomic layers. The lowest 2 are held at the bulk's places. Its cell has 64 Co, and one adsorbate on one side, which is 1.19 per nm².", "search": "The learned potential PET-MAD with D3 and another learned potential proposed poses from 128 starts and 16 further moves. DFT took a few steps in 3 trials, and went on to relax 2. The search didn't look for reactions with the surface or for sites beneath it, which may lie lower. Starts were put in contact, so a barrier may lie between the gas and a structure here.", "known_errors": "Against 21 measured energies of atoms, CH₃, CO and NO on late transition metals, most at a higher coverage than ours, r²SCAN+rVV10 failed our check. It missed them by 0.55 eV on average (23% of their mean), always binding too strongly, and changes between like cases by 0.14 eV (38%). The other methods' errors in the energies were 20% in rev-vdW-DF2, 8% in vdW-DF2 and 8% in RPBE. For CO and NO alone r²SCAN+rVV10's error was 51%, and it put CO on another site on 4 of 5 metals where it is measured on top. Against the RPA on its own structures, on Cu, Ru, Mo and TiN, r²SCAN+rVV10 bound molecules more strongly by 0.42 eV on average (44%, in 38 cases), and atoms and radicals by 0.45 eV (12%, in 17). rev-vdW-DF2 did so by 21% and 13%. In 70 random cases, two searches that were at least as thorough as this one differed by over 0.05 eV in five (by up to 1.2 eV, or about 50%), and in a sixth only one of them found a minimum with the molecule whole. So a lower structure is missed in a few per cent or more. In 25 cases, 1.3 to 2 times the area moved the energy by 0.02 eV on average (1%), and 0.19 at most. On ten metallic faces two more held layers moved CO's and O's energies by 0.06 eV on average (2%), and by 0.13 at most.", "adsorption_energy_eV": {"r²SCAN+rVV10": -5.63, "rev-vdW-DF2": -5.83, "vdW-DF2": -5.32, "RPBE": -5.2}, "the_same_from_half_of_O2_eV": {"r²SCAN+rVV10": -2.79, "rev-vdW-DF2": -2.74, "vdW-DF2": -2.62, "RPBE": -2.29}, "in_r²SCAN+rVV10": {"geometry": {"about": "A bond here is a distance within 0.4 Å of the sum of two covalent radii, or 0.3 Å with H.", "binding": "It is bonded to 3 Co of the surface, in a hollow with an atom of the next layer beneath it.", "bonds_to_the_surface": {"adsorbate O to surface Co": {"ang": [1.84, 1.85, 1.85], "bond_index_ICOBI": [0.41, 0.41, 0.41]}}, "height_of_its_lowest_O_over_the_outermost_Co_ang": 1.19, "largest_move_in_the_slab_but_for_H_ang": {"Co": 0.11}, "shortest_distance_to_its_periodic_images_ang": 9.85}, "parts_of_the_energy_eV": {"straining_the_slab": 0.14, "joining_the_two_in_those_shapes": -5.77}, "rVV10's_term_within_the_whole_eV": -0.11, "bader_charges_e": {"net_on_the_adsorbate's_atoms": -1.02, "at_its_closest_bonds_before_and_after": {"surface Co": [-0.02, 0.27]}}, "work_function_clean_and_covered_eV": [5.11, 5.25], "d_band_centre_of_the_clean_site_from_the_fermi_level_eV": {"Co": -1.68}, "moments_muB": {"free_adsorbate": 2.0, "clean_slab": 114.54, "slab_with_the_adsorbate": 114.95, "of_which_on_the_adsorbate_by_hirshfeld": 0.22, "sum_of_the_slab's_atoms'_sizes_clean_and_covered": [114.6, 114.7]}, "vibrations": {"about": "Harmonic and unscaled. The slab is fixed but for atoms bonded to the adsorbate (unless 6.5 or more times as heavy as their partner), so some modes are partly the slab's. The zero-point change is with all of it fixed. The adsorbed list has only modes with over 12% of their kinetic energy on the adsorbate. Modes against the surface are rough, and those under 100 cm⁻¹ aren't listed.", "adsorbed_per_cm": [566], "change_of_zero_point_energy_on_adsorption_eV": 0.08}, "other_relaxed_structures": [{"binding": "It is bonded to 3 Co of the surface, in a hollow with no atom of the next layer beneath it.", "closest_bonds": ["adsorbate O to surface Co, 1.84 Å", "adsorbate O to surface Co, 1.85 Å"], "energy_from_the_same_zero_eV": -5.62}], "structure": {"about": "In Å, from the slab's nearest atom, with z along the outward normal.", "cell_ang": [[9.853, 0.0, 0.0], [-4.927, 8.533, 0.0], [0.0, 0.0, 23.0]], "adsorbate": ["O -1.27 0.74 1.11"], "nearest_atoms_of_the_slab": ["Co 0.00 0.00 0.00", "Co -2.56 0.01 0.00", "Co -1.29 2.22 0.00", "Co -1.28 0.74 -1.99", "Co 1.22 2.18 -0.10", "Co -1.28 -2.15 -0.10", "Co -3.78 2.18 -0.10", "Co 2.42 0.02 -0.10", "Co 1.19 -2.11 -0.10", "Co -0.05 4.30 -0.10"]}}, "as_the_other_functionals_relaxed_it": {"rev-vdW-DF2": {"lattice_longer_by_percent": 0.4, "bond_from_its_O_to_Co_ang": 1.85}, "vdW-DF2": {"lattice_longer_by_percent": 3.6, "bond_from_its_O_to_Co_ang": 1.89}, "RPBE": {"lattice_longer_by_percent": 2.0, "bond_from_its_O_to_Co_ang": 1.87}}, "orbital_levels_from_the_vacuum_eV": {"about": "An empty level within 1.2 eV of the vacuum is left out.", "r²SCAN+rVV10": {"free_adsorbate": {"highest_filled": -7.89, "lowest_empty": -5.43}}}, "runs_below": "They are those on the slab with its adsorbate, and any that ran out of memory. The references' had like inputs, and are left out with their warnings. The first steps were stopped after six on purpose, which the DFT code can call a failure.", "run_times": ["relaxations with a learned potential, and not DFT, 2 runs (65 atoms): 1 to 5 s each on one shared H100.", "anneals by molecular dynamics, and relaxations with a learned potential, and not DFT (65 atoms): 26 s on one shared H100.", "search for poses with the learned potential PET-MAD-S 1.6.0 and D3 (65 atoms): 302 s on 16 vCPUs (AMD EPYC).", "r²SCAN+rVV10 first steps from several poses in the DFT code (65 atoms): 522 s on 8 vCPUs (AMD EPYC).", "r²SCAN+rVV10 forces at displaced structures, for vibrations, in the DFT code (65 atoms): 2,036 s on 8 vCPUs (AMD EPYC).", "r²SCAN+rVV10 single point, 2 runs (65 atoms): 315 to 591 s each on 16 vCPUs (AMD EPYC).", "rev-vdW-DF2 relaxation (65 atoms): 101 s on 8 vCPUs (AMD EPYC).", "rev-vdW-DF2 single point (65 atoms): 107 s on 16 vCPUs (AMD EPYC).", "vdW-DF2 relaxation (65 atoms): 139 s on 8 vCPUs (AMD EPYC).", "vdW-DF2 single point (65 atoms): 153 s on 16 vCPUs (AMD EPYC).", "RPBE relaxation (65 atoms): 71 s on 8 vCPUs (AMD EPYC).", "RPBE single point (65 atoms): 108 s on 16 vCPUs (AMD EPYC)."]}